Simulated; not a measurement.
{"formula": "Ag2MnF6", "space_group": "P4_2/mnm", "property": "magnetocrystalline anisotropy and orbital moments", "method": {"name": "r²SCAN with spin–orbit coupling, in the projected form, by second variation, without the spins' canting", "program": "dft", "known_error": "On insulators with first-row d³ or high-spin d⁵ ions in our tests, it missed the measured anisotropy by up to 0.35 meV per magnetic atom. On eight of those in the DFT code, second variation missed by up to 0.13 meV, which was half of that crystal's measured value, and gave the wrong sign for one with a tiny anisotropy. r²SCAN has no unique form for spins that can tilt. On 60 random magnets with small cells, in the DFT code but with older PAW data and coarser k-meshes, the spin–orbit part in its multicollinear form, which we trust less, differed from the projected form's by a median of 21%, and had the other sign for 6."}, "notes": ["The anisotropy is for 0 K, and includes the dipolar energy. We haven't tested the orbital moments against measurements.", "The remaining notes are on the crystal's structure and ground state.", "In our tests on five chlorides and bromides, the gap in r²SCAN with a U was up to 1.5 eV too narrow. We have tested no fluoride, whose gap may be several eV too narrow.", "r²SCAN+U can choose the wrong magnetic order, or give one to a crystal that really has none."], "caution": "Some of these results are doubtful; see the notes after them.", "values": {"anisotropy_constant_MJ_per_m3": -0.056, "anisotropy_energy_meV_per_magnetic_atom": -0.046, "easy_plane_at_right_angles_to": "c", "direction_is_clear_of_the_known_error": false, "spin_magnetisation_T": 0.27, "orbital_moments_μB": {"spins along c": {"Ag": 0.006, "Mn": -0.018}, "spins along a": {"Ag": 0.007, "Mn": -0.021}}}, "structure": {"cell": {"a": 5.097, "c": 10.117}, "sites": [["Ag", "4e", 0, 0, 0.3409], ["Mn", "2a", 0, 0, 0], ["F", "4f", 0.2529, 0.2529, 0], ["F", "8j", 0.3241, 0.3241, 0.369]], "relaxed_in": "r²SCAN+U (U = 1.7 eV on Mn)", "starting_structure": "a calculated one from the Alexandria database"}, "ground_state": {"method": "r²SCAN+U", "program": "dft", "energy_above_hull_meV_per_atom": 0, "magnetic_order": "ferromagnetic"}, "notes_on_the_results": {"notes": ["Spin–orbit coupling is added to the collinear state by second variation. In r²SCAN the spin moments within atomic spheres are Mn 2.53 μB. This calculation leaves out the U, so its moments and gap differ from the ground state's. Without spin–orbit coupling, and on a rough k-mesh, the gap is about 1.5 eV.", "The spins come out lying in the plane at right angles to c. Along c they cost 0.046 meV per magnetic atom more, so K = −0.056 MJ/m³. K is less than semilocal functionals usually miss by in an insulator, so which direction is easier isn't settled.", "In meV per magnetic atom, the energy along a less that along c is made of −0.043 from spin–orbit coupling in second variation and −0.003 from the dipolar fields between the atoms (without a sample's shape). Half the change in each element's spin–orbit energy is Ag −0.013, Mn −0.032, F +0.004. That splits what two elements cause together equally between them, and would add up to the first part if second order were exact.", "Orbital moments are means over a site's atoms, projected on orthogonalised (Löwdin) atomic orbitals, in second variation, and positive where parallel to the atom's spin.", "The anisotropy field 2|K|/M would be 0.53 T, but no field, magnetic hardness or energy product is given as a value, since K's sign isn't settled.", "The dipolar part is summed over the spin density of the run without spin–orbit coupling. It leaves out each atom's field on itself, taking an atom to be all the points that lie nearest to it. With touching spheres as the atoms, it would be −0.005 meV per magnetic atom, in place of −0.003.", "In its projected form, r²SCAN sees the spin density only along the direction that is being tested, so a tilt of the spins away from that direction has no exchange field. Symmetry lets the spins cant when they lie along some of these directions. The projected form leaves out the energy of that canting, which can exceed the whole anisotropy, and reverse its sign. Second variation in the multicollinear form, which includes canting but can also give an ion a false anisotropy, above all one of spin ½, would make the whole energy along a less that along c −0.031 meV per magnetic atom, in place of −0.046.", "The finest k-mesh has 600 points, with a smearing of 0.05 eV. The directions are compared by their free energies at that smearing. The PAW data and the cutoff, of 627 eV, are the defaults of the DFT code."]}, "run_times": {"this_property": ["r²SCAN single point (18 atoms, 75 k-points, spin-polarised): 28 s on 4 vCPUs (Intel Xeon).", "NumPy and SciPy, dipolar sum over the spin density: 28 s on 4 vCPUs (Intel Xeon).", "r²SCAN single point with force-theorem magnetic anisotropy, continued from the converged state, 2 runs (18 atoms, 75 k-points, 600-point k-mesh for the non-self-consistent bands, spin-polarised): 4.3 to 5.3 min each on 4 vCPUs (Intel Xeon).", "Together these used 42 vCPU-minutes."]}}